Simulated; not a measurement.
{"defect": "a vacancy of Ge", "place": "3.7 Å into the Si₀.₂₅Ge₀.₇₅ from interface 1, relaxed Si₀.₂₅Ge₀.₇₅(001) under SiO₂", "stack": "SiO₂ on relaxed Si₀.₂₅Ge₀.₇₅(001)", "series": ["the vacancy at site 84 in a stack of SiO₂ on relaxed Si₀.₅Ge₀.₅(001), and in stacks of the same bonding, by the channel's share of Ge"], "model": "The clean cell has 212 atoms and is 11.2 × 11.2 Å in the plane. It repeats 18 Å of Si₀.₂₅Ge₀.₇₅ and 12 Å of amorphous SiO₂, with no vacuum. In the plane the Si₀.₂₅Ge₀.₇₅ has r²SCAN's lattice constant (a = 5.611 Å). The alloy is ordered, but its atoms that bond to the film's anions are all Si, and those that bear H are Ge. Its band edges are those of a 16-atom cell of another order, which in r²SCAN lay within 0.06 eV (about 10% of the gap) of the mean of six random 64-atom ones. The film is one small, fully bonded network of about 2.2 g/cm³, which stands in for the glass. The channel's atoms with one, two and three bonds to O number 5, 2 and 1 at interface 1, and 4, 3 and 2 at interface 2. The cell has the bonds of a model of SiO₂ on relaxed Si₀.₅Ge₀.₅(001). That is one of 48 networks that were annealed by switching bonds under a model of springs, with four H atoms on chosen sorts of site. The learned potential PET-MAD relaxed the lowest, and r²SCAN chose among eight for a low energy, a clean gap, a small field in the channel and a usual density. The cell was aged until 47 anneals and pushes with PET-MAD proposed nothing that r²SCAN put 0.01 eV lower. r²SCAN then relaxed its atoms and its period. A real interface has many local structures, and this is only one. The alloy's order has two planes of pure Ge and two of half Ge in turn, which a trend with depth will follow.", "method": "Plane-wave PAW DFT in our DFT code, with waves that fade out about a cutoff of 510 eV and end at 561, the one k-point (¼, ¼, ¼) and 0.01 eV of Gaussian smearing. The meta-GGA r²SCAN and the screened hybrid HSE06 each relaxed all the atoms, at a fixed lattice. The learned potential PET-MAD, which knows no charge, relaxed 68 starts near this site and proposed 22 forms. Rough neutral single points, and then the relaxed states' orbitals, suggested which charges could be stable with the Fermi level between about -0.2 and 1.1 eV on HSE06's scale below. No charge past ±4 was tried, nor past ±2 in a cell that differs from the clean one only by an O atom or an added H. r²SCAN relaxed the likeliest forms, and some that were built by rule, with the charge +2, +1, 0, −1, −2, −3 or −4. In each charge that it held, it also relaxed any new form among the lowest two that another learned potential found from those forms and 32 or more distortions. That search had two rounds, whose starts and forms are counted together, repeats included. The second had more and other distortions, and handed up to twice as many forms to r²SCAN. In the end each charge's Gaussian was moved across the layers from the defect's centre, by its fitted dipole over that charge and by 4 Å at most. The dipole was fitted again there, and that correction is the one used unless it gave a lower energy. The forms were then ranked again. HSE06 relaxed the lowest of them and further starts, with the charge +2, +1, 0, −1, −2, −3 or −4. Each charge's lowest state was then solved again, in every functional, with a free spin and a search for lower electronic states. A charge counts only if it stays at the defect. Its periodic images are removed by this study's own solution of Komsa and Pasquarello's model, with a Gaussian charge and a fitted dipole between layers of calculated permittivity, lined up at the far atoms. As a check, HSE06 relaxed each state again in a cell of twice the area, without that search. A layer's band edges are calculated apart, in the same functional on a k-mesh, and lined up by the potential at its inner atoms. They are the bulk material's, and lack a thin layer's confinement, though a monolayer's are those of the lone sheet. A crystal's have r²SCAN's shift from spin–orbit coupling, which nothing else has, and a glass's lie in the tails of its bands. No energy has vibrations or temperature.", "known_errors": "Against 10 measured levels of dangling bonds at Si and SiC under SiO₂, HSE06 was 0.58 eV off on average (28% of the gap). That failed our check, as it did no better between like cases than predicting no change. On Si its +1/0 levels were on average 0.31 eV too low (28%), and its 0/−1 levels 0.13 eV too high (12%). On SiC those of a C adatom over a second-layer C, which may not be the measured centre, were 2.01 eV too high (62%). Against 46 measured levels of main-group defects in bulk crystals, placed in the middle of such stacks' channels, HSE06 gave a value for 43, and was 0.13 eV off on average (7% of the gap). That missed our marks, but beat predicting no change between like cases. Against 24 measured levels of transition metals placed likewise, HSE06 was 0.18 eV off on average (13% of the gap). That passed our check. Against 9 measured levels in insulators, which are less surely assigned, HSE06 gave a value for 7, and was 0.54 eV off on average (8% of the insulator's calculated gap), mostly too low. That missed our marks, but beat predicting no change between like cases. Against 36 measured valence offsets at insulators, HSE06 was 0.73 eV off on average (36% of their size), mostly too low. That missed our marks, but beat predicting no change between like cases. HSE06's isotropic hyperfine couplings were a median of 22% from 9 measured ones. That missed our marks, but beat predicting no change between like cases. This stack's HSE06 barrier for electrons from Si₀.₂₅Ge₀.₇₅ into amorphous SiO₂, as a mean over its interfaces, is 0.81 eV (26%) under one laboratory's measurement. A 4×4 k-mesh moved r²SCAN's formation energies of seven defects by up to 0.03 eV (about 1%) in a stack on Si that is 12 Å wide, and a Si vacancy's by 0.18 eV (about 5%) in one of 11 Å. The search for forms had one round unless the method says two, and it can miss a lower one, above all in a glass. After one round, a harder search put some charge over 0.1 eV lower in r²SCAN in 18 of 70 random defects, by 0.55 eV on average (19% of those formation energies) and up to 1.3. After two, a third round did so in 8 of 50 others, by 0.47 eV on average (23% of those formation energies) and up to 1.0. A state with fewer than two unpaired electrons had our DFT code's light search for lower electronic states, and its standard one lowered none of 180 such states. In 139 defects, VASP's r²SCAN levels on the same structures differed by 0.02 eV on average (0.8% of the first layer's HSE06 gap).", "notes": ["In HSE06's charge −4 every held start rebonded, so that the defect left the site at which it was made, or spread into the glass. A level to a charge that stayed includes that rearrangement, which needn't be undone when the carrier returns.", "In r²SCAN charge −3 lies 0.12 eV lower, by its relaxation alone, once the defect has moved to a site nearby, which isn't counted here.", "In charge −3 the atoms ended in different forms in HSE06 and r²SCAN, so part of their difference is one of structure.", "At a level outside the gap of Si₀.₂₅Ge₀.₇₅, one of the two charges would in time give its carrier to those bands. It stays at the defect here, since this thin cell's gap is wider or its own atoms hold it."], "conventions": "Edges, levels and orbitals count from each functional's own valence edge of Si₀.₂₅Ge₀.₇₅, where that layer comes nearest to the defect. A formation energy has the Fermi level there, and exchanges atoms with Ge. A solid element has its r²SCAN structure, a dense k-mesh, and no spin unless it's Cr, Mn, Fe, Co or Ni. Atoms keep their numbers in the clean stack. The near atoms' places count from the defect's centre, with z across the layers. Each is at its periodic image nearest that, so a bond may cross the cell's edge. An IAO charge is an atom's charge in our DFT code's intrinsic atomic orbitals. A distortion includes any shift of whole layers against each other, which so small a cell can exaggerate.", "the_site_in_the_clean_stack_in_HSE06": {"atoms": [{"atom": "Ge84", "bonds_angstrom": ["Si 2.411", "Ge 2.432", "Ge 2.438", "Ge 2.472"], "bond_angles_degrees": [107.9, 108.0, 109.7, 109.8, 110.2, 111.3], "iao_charge": -0.01}], "distances_between_its_neighbours_angstrom": [3.96, 3.96, 3.97, 3.97, 4.0, 4.02]}, "band_edges_eV": {"HSE06": {"Si₀.₂₅Ge₀.₇₅": {"valence": 0.0, "conduction": 0.83}, "amorphous SiO₂": {"valence": -4.36, "conduction": 3.11}}, "HISS": {"Si₀.₂₅Ge₀.₇₅": {"valence": 0.0, "conduction": 1.11}, "amorphous SiO₂": {"valence": -4.93, "conduction": 3.62}}, "TASK": {"Si₀.₂₅Ge₀.₇₅": {"valence": 0.0, "conduction": 0.82}, "amorphous SiO₂": {"valence": -4.11, "conduction": 4.39}}, "r²SCAN": {"Si₀.₂₅Ge₀.₇₅": {"valence": 0.0, "conduction": 0.48}, "amorphous SiO₂": {"valence": -3.73, "conduction": 2.63}}, "G₀W₀ from HSE06, in the bulk crystal, on HSE06's scale, with no like correction to the defect's levels": {"known_error": "G₀W₀'s edges aren't shown to be better than the hybrids'. It has no vertex terms or vibrations, its gap of Si is 1.41 eV, or 26% over the 1.12 measured at room temperature, and a start from r²SCAN made seven crystals' gaps 6 to 15% narrower.", "Si₀.₂₅Ge₀.₇₅": {"valence": -0.53, "conduction": 0.48}}}, "lowest held charges as the Fermi level rises through the gap of Si₀.₂₅Ge₀.₇₅": {"HSE06": ["0", "−1", "−2"], "HISS": ["+1", "0", "−1", "−2"], "TASK": ["−1", "−2"], "r²SCAN": ["−1", "−2"]}, "charge_transition_levels": [{"charges": "+1/0", "eV": {"HSE06": -0.25, "HISS": 0.02, "TASK": -0.47, "r²SCAN": -0.36}, "against Si₀.₂₅Ge₀.₇₅": {"under the valence edge": ["HSE06", "TASK", "r²SCAN"], "in the gap": ["HISS"]}, "in_HSE06": {"both_charges_can_be_the_lowest": true, "from the edges of Si₀.₂₅Ge₀.₇₅, eV": {"over_valence": -0.25, "under_conduction": 1.08}, "from the edges of amorphous SiO₂, eV": {"over_valence": 4.11, "under_conduction": 3.36}, "at the fixed atoms of charge +1": {"vertical_level_eV": -0.02, "relaxation_energy_eV": 0.23}, "eV in a cell of twice the area": -0.19}}, {"charges": "0/−1", "eV": {"HSE06": 0.05, "HISS": 0.21, "TASK": -0.07, "r²SCAN": -0.12}, "against Si₀.₂₅Ge₀.₇₅": {"in the gap": ["HSE06", "HISS"], "under the valence edge": ["TASK", "r²SCAN"]}, "in_HSE06": {"both_charges_can_be_the_lowest": true, "note": "The two charges differ in their bonds, so the distortion and any relaxation energy include that rebonding, which may have a barrier.", "from the edges of Si₀.₂₅Ge₀.₇₅, eV": {"over_valence": 0.05, "under_conduction": 0.78}, "from the edges of amorphous SiO₂, eV": {"over_valence": 4.41, "under_conduction": 3.06}, "at the fixed atoms of charge 0": {"vertical_level_eV": 0.43, "relaxation_energy_eV": 0.39}, "at the fixed atoms of charge −1": {"vertical_level_eV": -0.15, "relaxation_energy_eV": 0.19}, "eV in a cell of twice the area": 0.06}}, {"charges": "−1/−2", "eV": {"HSE06": 0.33, "HISS": 0.57, "TASK": 0.3, "r²SCAN": 0.15}, "against Si₀.₂₅Ge₀.₇₅": {"in the gap": ["HSE06", "HISS", "TASK", "r²SCAN"]}, "in_HSE06": {"both_charges_can_be_the_lowest": true, "note": "The two charges differ in their bonds, so the distortion and any relaxation energy include that rebonding, which may have a barrier.", "from the edges of Si₀.₂₅Ge₀.₇₅, eV": {"over_valence": 0.33, "under_conduction": 0.5}, "from the edges of amorphous SiO₂, eV": {"over_valence": 4.69, "under_conduction": 2.79}, "at the fixed atoms of charge −1": {"vertical_level_eV": 0.62, "relaxation_energy_eV": 0.29}, "at the fixed atoms of charge −2": {"vertical_level_eV": 0.16, "relaxation_energy_eV": 0.16}, "eV in a cell of twice the area": 0.49}}, {"charges": "−2/−3", "eV": {"HSE06": 1.08, "HISS": 1.36, "TASK": 1.15, "r²SCAN": 0.85}, "against Si₀.₂₅Ge₀.₇₅": {"over the conduction edge": ["HSE06", "HISS", "TASK", "r²SCAN"]}, "in_HSE06": {"both_charges_can_be_the_lowest": true, "note": "The two charges differ in their bonds, so the distortion and any relaxation energy include that rebonding, which may have a barrier.", "from the edges of Si₀.₂₅Ge₀.₇₅, eV": {"over_valence": 1.08, "under_conduction": -0.25}, "from the edges of amorphous SiO₂, eV": {"over_valence": 5.44, "under_conduction": 2.03}, "at the fixed atoms of charge −2": {"vertical_level_eV": 1.26, "relaxation_energy_eV": 0.18}, "at the fixed atoms of charge −3": {"vertical_level_eV": 0.84, "relaxation_energy_eV": 0.24}, "eV in a cell of twice the area": 1.01}}, {"charges": "−3/−4", "eV": {"HSE06": 1.12, "HISS": 1.44, "TASK": 1.16, "r²SCAN": 0.83}, "against Si₀.₂₅Ge₀.₇₅": {"over the conduction edge": ["HSE06", "HISS", "TASK", "r²SCAN"]}, "in_HSE06": {"both_charges_can_be_the_lowest": true, "note": "The two charges differ in their bonds, so the distortion and any relaxation energy include that rebonding, which may have a barrier.", "from the edges of Si₀.₂₅Ge₀.₇₅, eV": {"over_valence": 1.12, "under_conduction": -0.29}, "from the edges of amorphous SiO₂, eV": {"over_valence": 5.48, "under_conduction": 1.99}, "at the fixed atoms of charge −4": {"vertical_level_eV": 1.13}, "eV in a cell of twice the area": 1.1}}], "U = E(q+1) + E(q−1) − 2E(q), in eV, by q": {"0": {"HSE06": 0.3, "HISS": 0.19, "TASK": 0.39, "r²SCAN": 0.25}, "−1": {"HSE06": 0.28, "HISS": 0.37, "TASK": 0.37, "r²SCAN": 0.27}, "−2": {"HSE06": 0.75, "HISS": 0.78, "TASK": 0.85, "r²SCAN": 0.69}}, "charge_states": [{"charge": "+1", "formation_energy_eV": {"HSE06": 4.02, "HISS": 4.38, "r²SCAN": 3.94}, "in_HSE06": {"net_spin_moment_mu_B": 1, "atoms": [{"atom": "Si92", "bonds_angstrom": {"Ge100": 2.339, "Si99": 2.359, "Ge83": 2.368}, "bond_angles_degrees": [104.4, 104.7, 120.0], "iao_charge": 0.13, "iao_charge_in_the_clean_stack": 0.01}, {"atom": "Ge95", "bonds_angstrom": {"Si98": 2.468, "Ge85": 2.56, "Si103": 2.639}, "bond_angles_degrees": [100.0, 101.1, 107.9], "iao_charge": -0.12, "iao_charge_in_the_clean_stack": -0.13}, {"atom": "Ge76", "bonds_angstrom": {"Si66": 2.474, "Ge81": 2.504, "Ge67": 2.588}, "bond_angles_degrees": [97.2, 103.4, 107.8], "iao_charge": -0.04, "iao_charge_in_the_clean_stack": -0.02}, {"atom": "Ge79", "bonds_angstrom": {"Si68": 2.413, "Ge87": 2.442, "Ge71": 2.449}, "bond_angles_degrees": [105.9, 108.0, 108.7], "iao_charge": -0.06, "iao_charge_in_the_clean_stack": -0.02}], "distances_across_the_defect_angstrom": {"Ge95–Ge76": 3.14, "Ge76–Ge79": 3.69, "Ge95–Ge79": 3.7, "Si92–Ge76": 3.95, "Si92–Ge95": 3.98, "Si92–Ge79": 4.29}, "largest_move_of_a_host_atom_angstrom": {"within 5 Å": 0.47, "beyond": 0.24}, "hirshfeld_spins": {"Ge79": 0.41}, "hyperfine_couplings_MHz": [{"atom": "Ge79", "isotope": "Ge-73", "isotropic": -144.6, "principal_values": [-186.2, -124.1, -123.6]}, {"atom": "Ge76", "isotope": "Ge-73", "isotropic": -51.8, "principal_values": [-56.0, -50.5, -49.1]}, {"atom": "Ge78", "isotope": "Ge-73", "isotropic": -14.8, "principal_values": [-19.4, -12.6, -12.4]}, {"atom": "Si68", "isotope": "Si-29", "isotropic": -6.5, "principal_values": [-18.7, -1.4, 0.7]}], "localised_orbitals": [{"eV": -0.66, "spin": "up", "filling": 1.0, "share_on_the_near_atoms": 0.37, "largest_shares": {"Ge79": 0.16, "Si68": 0.03, "Ge61": 0.03, "Ge78": 0.03}}, {"eV": -0.01, "spin": "down", "filling": 0.0, "share_on_the_near_atoms": 0.62, "largest_shares": {"Si92": 0.18, "Ge76": 0.1, "Ge79": 0.09, "Ge95": 0.04}}, {"eV": 0.04, "spin": "up", "filling": 0.0, "share_on_the_near_atoms": 0.65, "largest_shares": {"Si92": 0.28, "Ge76": 0.09, "Ge95": 0.05}}, {"eV": 0.2, "spin": "down", "filling": 0.0, "share_on_the_near_atoms": 0.65, "largest_shares": {"Si92": 0.19, "Ge79": 0.16, "Ge76": 0.06, "Ge71": 0.03}}], "included_correction_for_periodic_images_eV": 0.02, "near_atoms_angstrom": {"Ge76": [-0.99, -1.37, -1.09], "Ge95": [1.15, -1.22, 1.21], "Ge79": [1.5, 1.33, -1.45], "Si92": [-1.65, 1.59, 1.44], "Ge67": [-2.49, -0.03, -2.73], "Ge81": [-2.62, -2.83, 0.12], "Si103": [2.8, 0.21, 2.68], "Ge83": [-2.74, 2.78, -0.3], "Si98": [0.04, -2.86, 2.68], "Ge85": [2.83, -2.71, -0.01], "Si66": [0.15, -2.76, -2.79], "Si68": [0.17, 2.76, -2.87], "Ge100": [-0.24, 3.17, 2.44], "Ge87": [2.97, 2.73, -0.1], "Ge71": [2.97, 0.0, -2.89], "Si99": [-3.41, 0.62, 2.69], "O189": [-0.95, -2.11, 3.79]}}, "change of HSE06's formation energy in a cell of twice the area, eV": -0.1, "higher_forms_without_the_electronic_search": {"r²SCAN": [{"eV_higher": 0.12, "net_spin_moment_mu_B": 1}]}}, {"charge": "0", "formation_energy_eV": {"HSE06": 3.77, "HISS": 4.4, "r²SCAN": 3.58}, "in_HSE06": {"net_spin_moment_mu_B": 0, "atoms": [{"atom": "Si92", "bonds_angstrom": {"Si99": 2.4, "Ge83": 2.407, "Ge100": 2.457}, "bond_angles_degrees": [90.4, 96.3, 101.9], "iao_charge": -0.02, "iao_charge_in_the_clean_stack": 0.01}, {"atom": "Ge95", "bonds_angstrom": {"Si103": 2.514, "Ge85": 2.538, "Si98": 2.567}, "bond_angles_degrees": [95.7, 105.7, 109.8], "iao_charge": -0.07, "iao_charge_in_the_clean_stack": -0.13}, {"atom": "Ge76", "bonds_angstrom": {"Ge81": 2.484, "Ge67": 2.501, "Si66": 2.578}, "bond_angles_degrees": [96.2, 102.6, 110.4], "iao_charge": -0.04, "iao_charge_in_the_clean_stack": -0.02}, {"atom": "Ge79", "bonds_angstrom": {"Ge87": 2.462, "Ge71": 2.471, "Si68": 2.549}, "bond_angles_degrees": [98.5, 101.0, 102.6], "iao_charge": -0.09, "iao_charge_in_the_clean_stack": -0.02}], "distances_across_the_defect_angstrom": {"Si92–Ge76": 3.12, "Ge95–Ge79": 3.14, "Ge95–Ge76": 3.54, "Ge76–Ge79": 3.6, "Si92–Ge95": 3.64, "Si92–Ge79": 3.73}, "largest_move_of_a_host_atom_angstrom": {"within 5 Å": 0.47, "beyond": 0.25}, "localised_orbitals": [{"eV": 0.44, "spin": "both", "filling": 0.0, "share_on_the_near_atoms": 0.64, "largest_shares": {"Ge76": 0.18, "Si92": 0.17, "Si66": 0.08, "Si58": 0.04}}, {"eV": 0.45, "spin": "both", "filling": 0.0, "share_on_the_near_atoms": 0.67, "largest_shares": {"Ge95": 0.23, "Ge79": 0.12, "Si68": 0.07, "Si98": 0.06}}], "included_correction_for_periodic_images_eV": 0.0, "near_atoms_angstrom": {"Ge76": [-1.32, -1.19, -1.04], "Ge95": [1.41, -1.04, 1.2], "Ge79": [1.48, 1.07, -1.13], "Si92": [-1.54, 1.1, 1.06], "Ge100": [-0.36, 2.92, 2.22], "Si68": [0.16, 2.58, -2.69], "Si66": [0.06, -2.65, -2.66], "Si98": [0.1, -2.78, 2.56], "Ge83": [-2.76, 2.69, -0.25], "Ge67": [-2.67, -0.04, -2.8], "Ge81": [-2.71, -2.87, 0.15], "Ge85": [2.89, -2.71, 0.0], "Si103": [2.94, 0.26, 2.72], "Ge87": [2.99, 2.69, -0.07], "Ge71": [2.94, 0.0, -2.82], "Si99": [-3.31, 0.6, 2.6], "O189": [-0.87, -2.09, 3.74]}}, "change of HSE06's formation energy in a cell of twice the area, eV": -0.04, "higher_forms_without_the_electronic_search": {"HSE06": [{"eV_higher": 0.03, "net_spin_moment_mu_B": 2}], "r²SCAN": [{"eV_higher": 0.01, "net_spin_moment_mu_B": 2}, {"eV_higher": 0.07, "net_spin_moment_mu_B": 0, "broken_bonds_angstrom": {"Ge85–Ge95": 2.84}}, {"eV_higher": 0.42, "net_spin_moment_mu_B": 0, "new_bonds_angstrom": {"Ge76–Si92": 2.47, "Ge76–Ge95": 2.41, "Ge76–Si98": 2.46, "Ge79–Ge95": 2.58}, "broken_bonds_angstrom": {"Si66–Ge76": 4.28, "Ge67–Ge76": 4.3, "Ge95–Si98": 3.68}}]}}, {"charge": "−1", "formation_energy_eV": {"HSE06": 3.81, "HISS": 4.61, "r²SCAN": 3.46}, "in_HSE06": {"net_spin_moment_mu_B": 1, "atoms": [{"atom": "Si92", "bonds_angstrom": {"Si99": 2.402, "Ge100": 2.407, "Ge83": 2.512}, "bond_angles_degrees": [89.1, 90.1, 107.8], "iao_charge": -0.02, "iao_charge_in_the_clean_stack": 0.01}, {"atom": "Ge95", "bonds_angstrom": {"Si98": 2.519, "Si103": 2.559}, "bond_angles_degrees": [108.8], "iao_charge": -0.05, "iao_charge_in_the_clean_stack": -0.13}, {"atom": "Ge76", "bonds_angstrom": {"Si66": 2.419, "Ge67": 2.477, "Ge81": 2.501}, "bond_angles_degrees": [105.2, 107.9, 110.3], "iao_charge": -0.04, "iao_charge_in_the_clean_stack": -0.02}, {"atom": "Ge79", "bonds_angstrom": {"Si68": 2.477, "Ge71": 2.482, "Ge87": 2.51}, "bond_angles_degrees": [98.5, 99.3, 99.7], "iao_charge": -0.17, "iao_charge_in_the_clean_stack": -0.02}, {"atom": "Ge85", "bonds_angstrom": {"Ge80": 2.463, "Ge77": 2.468, "Si94": 2.481}, "bond_angles_degrees": [100.6, 100.7, 102.1], "iao_charge": -0.1, "iao_charge_in_the_clean_stack": -0.02}], "distances_across_the_defect_angstrom": {"Si92–Ge95": 2.78, "Ge95–Ge79": 3.23, "Ge95–Ge76": 3.51, "Ge76–Ge79": 3.54, "Si92–Ge79": 3.74, "Si92–Ge76": 3.85}, "broken_bonds_angstrom": {"Ge85–Ge95": 2.98}, "largest_move_of_a_host_atom_angstrom": {"within 5 Å": 0.84, "beyond": 0.28}, "hirshfeld_spins": {"Ge76": 0.4}, "hyperfine_couplings_MHz": [{"atom": "Ge76", "isotope": "Ge-73", "isotropic": -170.1, "principal_values": [-210.8, -149.9, -149.5]}, {"atom": "Ge79", "isotope": "Ge-73", "isotropic": -58.9, "principal_values": [-61.3, -58.6, -56.8]}, {"atom": "Ge73", "isotope": "Ge-73", "isotropic": -17.9, "principal_values": [-21.5, -16.3, -15.9]}, {"atom": "Si66", "isotope": "Si-29", "isotropic": -11.7, "principal_values": [-21.1, -7.9, -6.1]}], "localised_orbitals": [{"eV": -0.21, "spin": "up", "filling": 1.0, "share_on_the_near_atoms": 0.55, "largest_shares": {"Ge76": 0.17, "Ge79": 0.07, "Ge95": 0.04, "Si66": 0.03}}, {"eV": -0.14, "spin": "up", "filling": 1.0, "share_on_the_near_atoms": 0.49, "largest_shares": {"Ge79": 0.14, "Ge76": 0.08, "Ge78": 0.03, "Ge87": 0.03}}, {"eV": -0.13, "spin": "down", "filling": 1.0, "share_on_the_near_atoms": 0.5, "largest_shares": {"Ge79": 0.16, "Ge85": 0.05, "Si92": 0.05, "Ge71": 0.04}}, {"eV": 0.64, "spin": "down", "filling": 0.0, "share_on_the_near_atoms": 0.62, "largest_shares": {"Ge76": 0.26, "Ge79": 0.05, "Ge81": 0.05, "Si66": 0.05}}, {"eV": 0.89, "spin": "up", "filling": 0.0, "share_on_the_near_atoms": 0.65, "largest_shares": {"Ge95": 0.21, "Si92": 0.1, "Ge85": 0.09, "Ge79": 0.05}}, {"eV": 0.94, "spin": "down", "filling": 0.0, "share_on_the_near_atoms": 0.66, "largest_shares": {"Ge95": 0.2, "Si92": 0.08, "Ge85": 0.07, "Ge76": 0.07}}], "included_correction_for_periodic_images_eV": 0.03, "near_atoms_angstrom": {"Ge95": [0.84, -0.7, 1.42], "Ge79": [1.32, 1.08, -1.23], "Si92": [-1.24, 1.15, 1.48], "Ge76": [-1.17, -1.43, -1.37], "Ge83": [-2.55, 2.55, -0.15], "Ge85": [2.7, -2.6, 0.06], "Si98": [-0.01, -2.72, 2.67], "Si68": [0.2, 2.64, -2.79], "Ge67": [-2.61, -0.06, -2.85], "Ge81": [-2.66, -2.83, 0.07], "Si103": [2.79, 0.31, 2.72], "Ge87": [2.92, 2.66, -0.12], "Ge100": [-0.32, 3.16, 2.42], "Si66": [0.11, -2.84, -2.87], "Ge71": [2.91, 0.01, -2.82], "Si99": [-3.26, 0.64, 2.67], "O189": [-1.05, -2.18, 3.87], "Ge77": [1.56, -4.15, -1.49], "Ge80": [4.28, -1.5, -1.48], "Si94": [4.23, -4.12, 1.28]}}, "change of HSE06's formation energy in a cell of twice the area, eV": -0.03, "higher_forms_without_the_electronic_search": {"HSE06": [{"eV_higher": 0.05, "net_spin_moment_mu_B": 1}], "r²SCAN": [{"eV_higher": 0.07, "net_spin_moment_mu_B": 1}]}}, {"charge": "−2", "formation_energy_eV": {"HSE06": 4.14, "HISS": 5.18, "r²SCAN": 3.61}, "in_HSE06": {"net_spin_moment_mu_B": 0, "atoms": [{"atom": "Si92", "bonds_angstrom": {"Ge100": 2.384, "Si99": 2.385, "Ge83": 2.482, "Ge95": 2.566}, "bond_angles_degrees": [90.8, 91.5, 109.4, 110.8, 119.5, 130.9], "iao_charge": -0.02, "iao_charge_in_the_clean_stack": 0.01}, {"atom": "Ge95", "bonds_angstrom": {"Si92": 2.566, "Si98": 2.593, "Si103": 2.707}, "bond_angles_degrees": [99.7, 106.4, 109.0], "iao_charge": 0.0, "iao_charge_in_the_clean_stack": -0.13}, {"atom": "Ge76", "bonds_angstrom": {"Si66": 2.458, "Ge81": 2.489, "Ge67": 2.554}, "bond_angles_degrees": [97.8, 100.6, 106.7], "iao_charge": -0.11, "iao_charge_in_the_clean_stack": -0.02}, {"atom": "Ge79", "bonds_angstrom": {"Ge87": 2.465, "Si68": 2.479, "Ge71": 2.492}, "bond_angles_degrees": [99.5, 101.0, 101.0], "iao_charge": -0.16, "iao_charge_in_the_clean_stack": -0.02}, {"atom": "Ge85", "bonds_angstrom": {"Si94": 2.445, "Ge80": 2.466, "Ge77": 2.466}, "bond_angles_degrees": [98.0, 99.3, 100.7], "iao_charge": -0.21, "iao_charge_in_the_clean_stack": -0.02}], "distances_across_the_defect_angstrom": {"Si92–Ge95": 2.57, "Ge95–Ge76": 2.91, "Ge95–Ge79": 3.04, "Ge76–Ge79": 3.51, "Si92–Ge76": 3.75, "Si92–Ge79": 3.82}, "new_bonds_angstrom": {"Si92–Ge95": 2.57}, "broken_bonds_angstrom": {"Ge85–Ge95": 3.22}, "largest_move_of_a_host_atom_angstrom": {"within 5 Å": 1.21, "beyond": 0.37}, "localised_orbitals": [{"eV": 0.09, "spin": "both", "filling": 1.0, "share_on_the_near_atoms": 0.5, "largest_shares": {"Ge79": 0.12, "Ge85": 0.11, "Si98": 0.04, "Si92": 0.04}}, {"eV": 0.19, "spin": "both", "filling": 1.0, "share_on_the_near_atoms": 0.53, "largest_shares": {"Ge76": 0.14, "Ge79": 0.07, "Ge85": 0.05, "Si103": 0.05}}, {"eV": 1.29, "spin": "both", "filling": 0.0, "share_on_the_near_atoms": 0.61, "largest_shares": {"Ge95": 0.17, "Ge76": 0.07, "Ge79": 0.05, "Si103": 0.05}}], "included_correction_for_periodic_images_eV": 0.11, "near_atoms_angstrom": {"Ge95": [0.55, -0.54, 1.21], "Ge76": [-0.97, -1.42, -1.11], "Ge79": [1.43, 1.13, -1.17], "Si92": [-1.28, 1.22, 1.52], "Ge83": [-2.54, 2.57, -0.14], "Ge67": [-2.48, -0.13, -2.72], "Si98": [-0.07, -2.66, 2.58], "Si103": [2.69, 0.31, 2.63], "Ge85": [2.74, -2.63, 0.11], "Si68": [0.24, 2.62, -2.75], "Ge81": [-2.66, -2.85, 0.05], "Si66": [0.13, -2.85, -2.77], "Ge87": [2.98, 2.72, -0.11], "Ge100": [-0.32, 3.2, 2.44], "Ge71": [2.95, -0.03, -2.77], "Si99": [-3.29, 0.64, 2.67], "O189": [-1.09, -2.16, 3.84], "Ge77": [1.64, -4.17, -1.48], "Ge80": [4.31, -1.58, -1.46], "Si94": [4.27, -4.17, 1.24]}}, "change of HSE06's formation energy in a cell of twice the area, eV": 0.14, "higher_forms_without_the_electronic_search": {"r²SCAN": [{"eV_higher": 1.42, "net_spin_moment_mu_B": 0, "new_bonds_angstrom": {"Ge76–Ge85": 2.56, "Ge76–Ge95": 2.4, "Ge76–Si98": 2.44, "Ge79–Ge95": 2.54, "Si92–Ge95": 2.43}, "broken_bonds_angstrom": {"Si66–Ge76": 3.15, "Ge67–Ge76": 4.4, "Ge76–Ge81": 2.93, "Ge85–Ge95": 3.92, "Ge95–Si98": 3.77}}]}}, {"charge": "−3", "formation_energy_eV": {"HSE06": 5.22, "HISS": 6.54, "r²SCAN": 4.46}, "in_HSE06": {"net_spin_moment_mu_B": 1, "atoms": [{"atom": "Si92", "bonds_angstrom": {"Si99": 2.39, "Ge100": 2.405, "Ge83": 2.474}, "bond_angles_degrees": [88.4, 89.9, 104.4], "iao_charge": -0.13, "iao_charge_in_the_clean_stack": 0.01}, {"atom": "Ge95", "bonds_angstrom": {"Si98": 2.473, "Si103": 2.518, "Ge85": 2.667}, "bond_angles_degrees": [92.7, 97.5, 108.9], "iao_charge": -0.16, "iao_charge_in_the_clean_stack": -0.13}, {"atom": "Ge76", "bonds_angstrom": {"Si66": 2.48, "Ge67": 2.532, "Ge81": 2.572}, "bond_angles_degrees": [96.3, 97.7, 98.5], "iao_charge": -0.14, "iao_charge_in_the_clean_stack": -0.02}, {"atom": "Ge79", "bonds_angstrom": {"Si68": 2.473, "Ge71": 2.499, "Ge87": 2.536}, "bond_angles_degrees": [94.9, 98.0, 98.6], "iao_charge": -0.15, "iao_charge_in_the_clean_stack": -0.02}], "distances_across_the_defect_angstrom": {"Ge76–Ge79": 3.06, "Si92–Ge95": 3.22, "Ge95–Ge76": 3.25, "Ge95–Ge79": 3.29, "Si92–Ge76": 3.45, "Si92–Ge79": 3.62}, "largest_move_of_a_host_atom_angstrom": {"within 5 Å": 0.56, "beyond": 0.12}, "hirshfeld_spins": {"Ge95": 0.23, "Si92": 0.2, "Ge85": 0.07, "Si94": 0.04}, "hyperfine_couplings_MHz": [{"atom": "Si92", "isotope": "Si-29", "isotropic": -339.7, "principal_values": [-382.3, -318.8, -318.0]}, {"atom": "Ge95", "isotope": "Ge-73", "isotropic": -269.4, "principal_values": [-288.9, -261.0, -258.3]}, {"atom": "Ge85", "isotope": "Ge-73", "isotropic": -46.1, "principal_values": [-52.3, -43.6, -42.4]}, {"atom": "Si94", "isotope": "Si-29", "isotropic": -31.2, "principal_values": [-43.3, -25.5, -24.8]}], "localised_orbitals": [{"eV": 0.47, "spin": "down", "filling": 1.0, "share_on_the_near_atoms": 0.57, "largest_shares": {"Ge79": 0.15, "Si92": 0.09, "Si68": 0.05, "Ge71": 0.04}}, {"eV": 0.57, "spin": "up", "filling": 1.0, "share_on_the_near_atoms": 0.6, "largest_shares": {"Ge76": 0.17, "Ge79": 0.08, "Ge95": 0.07, "Ge81": 0.05}}, {"eV": 0.65, "spin": "down", "filling": 1.0, "share_on_the_near_atoms": 0.61, "largest_shares": {"Ge76": 0.18, "Ge79": 0.06, "Ge95": 0.06, "Si66": 0.05}}, {"eV": 0.87, "spin": "up", "filling": 1.0, "share_on_the_near_atoms": 0.65, "largest_shares": {"Ge95": 0.17, "Si92": 0.15, "Ge85": 0.06, "Ge79": 0.04}}, {"eV": 1.56, "spin": "down", "filling": 0.0, "share_on_the_near_atoms": 0.66, "largest_shares": {"Ge95": 0.19, "Si92": 0.16, "Ge85": 0.07, "Si94": 0.04}}], "included_correction_for_periodic_images_eV": 0.24, "near_atoms_angstrom": {"Ge76": [-0.93, -1.14, -1.19], "Ge95": [1.1, -0.97, 1.34], "Ge79": [1.2, 1.07, -1.25], "Si92": [-1.31, 1.16, 1.35], "Ge83": [-2.62, 2.62, -0.15], "Ge81": [-2.56, -2.72, 0.0], "Ge85": [2.75, -2.63, 0.06], "Ge67": [-2.58, -0.09, -2.8], "Si98": [0.11, -2.8, 2.67], "Si68": [0.17, 2.69, -2.81], "Ge87": [2.87, 2.64, -0.16], "Si66": [0.03, -2.75, -2.81], "Si103": [2.83, 0.21, 2.74], "Ge100": [-0.39, 3.15, 2.36], "Ge71": [2.86, 0.05, -2.81], "Si99": [-3.28, 0.7, 2.63], "O189": [-0.88, -2.15, 3.89]}}, "change of HSE06's formation energy in a cell of twice the area, eV": 0.06}, {"charge": "−4", "formation_energy_eV": {"HSE06": 6.34, "HISS": 7.98, "r²SCAN": 5.29}, "in_HSE06": {"net_spin_moment_mu_B": 0, "atoms": [{"atom": "Si92", "bonds_angstrom": {"Ge100": 2.388, "Si99": 2.395, "Ge83": 2.409, "Ge76": 2.523}, "bond_angles_degrees": [93.2, 94.3, 106.3, 106.3, 120.2, 127.1], "iao_charge": -0.05, "iao_charge_in_the_clean_stack": 0.01}, {"atom": "Ge95", "bonds_angstrom": {"Si98": 2.427, "Si103": 2.475, "Ge85": 2.525, "Ge76": 2.545}, "bond_angles_degrees": [99.2, 102.7, 104.7, 104.7, 114.3, 127.0], "iao_charge": -0.18, "iao_charge_in_the_clean_stack": -0.13}, {"atom": "Ge76", "bonds_angstrom": {"Si92": 2.523, "Ge95": 2.545, "Ge79": 2.594}, "bond_angles_degrees": [92.5, 95.4, 95.8], "iao_charge": -0.11, "iao_charge_in_the_clean_stack": -0.02}, {"atom": "Ge79", "bonds_angstrom": {"Si68": 2.428, "Ge87": 2.472, "Ge71": 2.474, "Ge76": 2.594}, "bond_angles_degrees": [101.5, 104.7, 106.5, 108.0, 108.4, 125.8], "iao_charge": -0.08, "iao_charge_in_the_clean_stack": -0.02}, {"atom": "Si66", "bonds_angstrom": {"Si58": 2.385, "Ge77": 2.416, "Ge63": 2.434}, "bond_angles_degrees": [98.8, 100.6, 102.3], "iao_charge": -0.12, "iao_charge_in_the_clean_stack": 0.06}, {"atom": "Ge67", "bonds_angstrom": {"Si60": 2.472, "Ge75": 2.479, "Ge59": 2.503}, "bond_angles_degrees": [94.6, 99.2, 100.8], "iao_charge": -0.15, "iao_charge_in_the_clean_stack": -0.02}, {"atom": "Ge81", "bonds_angstrom": {"Si90": 2.513, "Ge73": 2.552, "Ge91": 2.565}, "bond_angles_degrees": [97.9, 98.7, 103.3], "iao_charge": -0.1, "iao_charge_in_the_clean_stack": 0.0}], "distances_across_the_defect_angstrom": {"Si92–Ge76": 2.52, "Ge95–Ge76": 2.54, "Ge76–Ge79": 2.59, "Ge95–Ge79": 3.71, "Si92–Ge95": 3.76, "Si92–Ge79": 3.79}, "new_bonds_angstrom": {"Ge76–Ge79": 2.59, "Ge76–Si92": 2.52, "Ge76–Ge95": 2.54}, "broken_bonds_angstrom": {"Si66–Ge76": 3.24, "Ge67–Ge76": 3.09, "Ge76–Ge81": 2.93}, "largest_move_of_a_host_atom_angstrom": {"within 5 Å": 1.81, "beyond": 0.18}, "localised_orbitals": [{"eV": 0.91, "spin": "both", "filling": 1.0, "share_on_the_near_atoms": 0.57, "largest_shares": {"Ge76": 0.16, "Ge81": 0.06, "Si66": 0.05, "Si92": 0.05}}, {"eV": 1.14, "spin": "both", "filling": 1.0, "share_on_the_near_atoms": 0.43, "largest_shares": {"Si66": 0.17, "Ge67": 0.12, "Ge75": 0.06, "Ge77": 0.04}}], "included_correction_for_periodic_images_eV": 0.41, "near_atoms_angstrom": {"Ge76": [-0.37, -0.4, -0.32], "Ge95": [1.32, -1.21, 1.4], "Ge79": [1.32, 1.26, -1.37], "Si92": [-1.47, 1.3, 1.2], "Ge81": [-2.36, -2.55, -0.13], "Ge67": [-2.45, -0.2, -2.59], "Si66": [-0.13, -2.63, -2.65], "Ge83": [-2.77, 2.74, -0.23], "Ge100": [-0.41, 3.13, 2.31], "Ge85": [2.82, -2.72, 0.03], "Si98": [0.14, -2.9, 2.68], "Si68": [0.09, 2.74, -2.86], "Ge87": [2.91, 2.69, -0.12], "Si103": [2.88, 0.17, 2.73], "Ge71": [2.84, 0.0, -2.85], "Si99": [-3.33, 0.67, 2.57], "Ge91": [-4.04, -1.38, 1.42], "O189": [-0.79, -2.14, 3.88], "Si60": [-1.35, 1.35, -4.16], "Ge77": [1.44, -4.08, -1.53], "Ge63": [1.4, -1.5, -4.17], "Ge75": [-4.15, 1.33, -1.63], "Si90": [-1.3, -4.27, 1.36], "Ge73": [-4.01, -4.05, -1.36], "Ge59": [-4.06, -1.36, -4.12], "Si58": [-1.22, -4.12, -4.16]}}, "change of HSE06's formation energy in a cell of twice the area, eV": 0.04}], "HSE06's levels beyond that range, without the electronic search, eV": {"+2/+1": -0.52}, "charges_tried_and_not_held": {"r²SCAN": {"+2": "a hole lay in the stack's own filled states, wholly or in part"}}, "agreement_of_the_functionals": {"formation_energies_of_one_sign": "6 of 6"}, "run_times": ["r²SCAN relaxation in our DFT code (212 atoms): 55 s on 16 vCPUs (AMD EPYC).", "search of the defect's forms with the learned potential PET-MAD, 2 runs (211 atoms): 268 to 293 s each on 16 vCPUs (AMD EPYC).", "r²SCAN single point with a search for lower states in our DFT code (212 atoms): 140 s on 16 vCPUs (AMD EPYC).", "r²SCAN rough single points on the proposed forms in our DFT code, 3 runs (211 atoms): 130 to 157 s each on 16 vCPUs (AMD EPYC 9755, Intel Xeon 6975P-C).", "r²SCAN relaxation in our DFT code, 55 runs (211 to 212 atoms): 12 to 37 s each on one H100.", "relaxations with a learned potential, and not DFT, 12 runs (211 atoms): 3 to 8 s each on one shared H100.", "r²SCAN single point with a search for lower states in our DFT code, 6 runs (211 atoms): 14 to 28 s each on one H100.", "HSE06 relaxation in our DFT code (212 atoms): 328 s on 16 vCPUs (AMD EPYC).", "HSE06 single point with a search for lower states in our DFT code (212 atoms): 38 s on one H200.", "HSE06 relaxation in our DFT code, 23 runs (211 to 423 atoms): 17 to 204 s each on one H100.", "HSE06 single point with a search for lower states in our DFT code, 14 runs (211 atoms): 38 to 146 s each on one H100.", "HISS single point with a search for lower states in our DFT code, 7 runs (211 to 212 atoms): 53 to 67 s each on one H100.", "TASK single point with a search for lower states in our DFT code, 6 runs (211 atoms): 12 to 20 s each on one H100.", "TASK single point with a search for lower states in our DFT code (212 atoms): 139 s on 16 vCPUs (AMD EPYC).", "HSE06 relaxation in our DFT code (424 atoms): 44 s on one H200."]}